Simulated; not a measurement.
{"formula": "W3MoTe6Se2", "space_group": "P-6m2", "property": "band gap", "method": {"name": "HSE06, without phonons or spin–orbit coupling, but for the values that name the coupling", "program": "dft", "known_error": "In our tests on 27 semiconductors to which it gave under 1 eV, HSE06 missed the measured gap by 0.2 eV on average."}, "notes": ["The change that spin–orbit coupling makes to the gap is from HSE06 made self-consistent with it.", "In our tests on 16 gaps under 4 eV, HSE06 with the coupling was 0.2 eV narrower than measured on average, and it can be 1 eV narrower in an ionic crystal."], "caution": "Some of these results are doubtful; see the notes after them.", "structure": {"cell": {"a": 3.478, "c": 27.865}, "sites": [["W", "1a", 0, 0, 0], ["W", "2h", "1/3", "2/3", 0.2572], ["Mo", "1b", 0, 0, 0.5], ["Te", "2g", 0, 0, 0.1918], ["Te", "2g", 0, 0, 0.3227], ["Te", "2h", "1/3", "2/3", 0.0654], ["Se", "2h", "1/3", "2/3", 0.4424]], "relaxed_in": "r²SCAN+rVV10", "starting_structure": "a calculated one from the Alexandria database"}, "values": {"band_gap_eV": 0.33, "gap_type": "direct", "valence_top_at": "K", "conduction_bottom_at": "K", "least_direct_gap_eV": 0.33, "band_gap_with_spin_orbit_eV": 0.0}, "ground_state": {"method": "r²SCAN+rVV10", "program": "dft", "energy_above_hull_meV_per_atom": 59, "band_gap_eV": 0.15, "band_gap_with_spin_orbit_eV": 0.0, "magnetic_order": "none"}, "notes_on_the_results": {"notes": ["With the coupling, any gap is under 0.05 eV."]}, "run_times": {"this_property": ["HSE06 single point with band energies, 4 runs (12 atoms): from 42 s (49 k-points, bands at 5 k-points) to 70 s (64 k-points, bands at 3 k-points) on 16 vCPUs (AMD EPYC), summing to 3.5 min.", "HSE06 single point, 2 runs (12 atoms): 23 s (49 k-points) and 25 s (64 k-points) on 16 vCPUs (AMD EPYC).", "HSE06+SOC single point with band energies (12 atoms, 49 k-points, bands at 1 k-point): 1.8 min on 32 vCPUs (AMD EPYC).", "Together these used 2.1 vCPU-hours."]}}